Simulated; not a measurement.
{"material": "β-Ga₂O₃/β-Al₀.₇₅In₀.₂₅GaO₃ on β-Al₀.₇₅Ga₁.₂₅O₃(001)", "family": "junctions of β-Ga₂O₃'s alloys", "design": {"substrate": "beta-Al0.75Ga1.25O3", "face": "001", "first": "beta-Ga2O3", "second": "beta-Al0.75In0.25GaO3"}, "junction": "β-Ga₂O₃/β-Al₀.₇₅In₀.₂₅GaO₃ on β-Al₀.₇₅Ga₁.₂₅O₃(001)", "structure": "β-gallia", "substrate": "β-Al₀.₇₅Ga₁.₂₅O₃", "face": "(001)", "method": {"program": "dft", "version": "0.2.0 for most permittivities and relaxations of superlattices", "settings": "PAW at 520 eV. Each layer is relaxed in r²SCAN as a strained bulk crystal. Its band edges are those of a dielectric-dependent hybrid, which is PBE0 with its share of exact exchange set once to the inverse of the layer's electronic permittivity in r²SCAN. r²SCAN adds the shifts from a finer k-mesh and from spin–orbit coupling. The potentials at the atoms of an r²SCAN superlattice line up the two layers, whose middles are held while the interfaces relax, and the barriers are the mean of its two interfaces'."}, "check_against_measurements": {"summary": "The barrier for electrons was compared with 10 measured junctions of β-(Al,Ga)₂O₃ on β-Ga₂O₃ (Bhuiyan et al., 2020, 2021 and 2023; Wakabayashi et al., 2018), each a valence offset from photoemission plus measured gaps, with up to 52% Al, which was rounded to eighths. Its mean error was 0.07 eV in a value and 0.12 eV in a change between two junctions, but nine of the ten come from one laboratory and are uncertain by 0.15 to 0.2 eV, and four are on (100), which isn't offered here since its calculated value depends by up to 0.2 eV on where the alloy's cell is cut. The barrier for holes, on which the type of alignment rests, failed its check, and the face's effect, alloys with In or more Al, other substrates and the gaps are unchecked.", "properties": {"barrier for electrons": {"bar": "met", "least_change_taken_as_resolved": "0.2 eV"}}, "failed": {"barrier for holes": "an error in a change of 0.133 eV, against a bar of 0.06 and 0.125 for predicting no change"}}, "warnings": "An alloy is one small ordered cell, the interfaces are undoped, and the atoms don't vibrate. Whether a layer could be grown, or would relax its strain, separate or take another structure, is untested.", "definitions": "The barrier for electrons is the second layer's conduction edge less the first's, and that for holes is the first's valence edge less the second's. Of the four methods, the last is the result, and the only one that the check against measurements speaks of. The substrate only sets the lattice in the plane. Strain is positive under tension, against a lattice that in an alloy is interpolated linearly between calculated ones.", "barriers_from_the_first_layer_into_the_second_eV": {"r²SCAN": {"electrons": 0.385, "holes": -0.144}, "HSE06": {"electrons": 0.333, "holes": -0.143}, "dielectric-dependent hybrid": {"electrons": 0.41, "holes": -0.01}, "that hybrid with spin–orbit coupling": {"electrons": 0.41, "holes": -0.01}}, "calculated_alignment": "between straddling and staggered, as one barrier is under 0.1 eV", "layers": [{"material": "β-Ga₂O₃", "is_an_ordered_model_of_an_alloy": false, "strains_along_the_cell_vectors_in_the_plane_percent": [-1.37, -1.58], "principal_strains_in_the_plane_percent": [-1.58, -1.37], "strain_along_the_growth_percent": 0.97, "mean_bonds_A": {"Ga–O": 1.984, "Ga–O in tetrahedra": 1.837}, "electronic_permittivity_r2scan": 3.76, "share_of_exact_exchange": 0.266, "orbitals_of_the_edges_r2scan": {"valence": {"O 2p": 0.986, "Ga 3d": 0.007}, "conduction": {"O 2s": 0.322, "O 2p": 0.009, "Ga 4s": 0.651, "Ga 4p": 0.017}}, "gap_eV": {"r²SCAN": 3.164, "HSE06": 4.322, "dielectric-dependent hybrid": 5.209, "that hybrid with spin–orbit coupling": 5.21}, "structure_before_relaxing_A": {"symbols": ["O", "O", "O", "O", "O", "O", "O", "O", "O", "O", "O", "O", "Ga", "Ga", "Ga", "Ga", "Ga", "Ga", "Ga", "Ga"], "cell": [[12.086, 0.0, 0.0], [0.0, 2.991, 0.0], [-1.399046, 0.0, 5.691607]], "positions": [[1.840295, 0.0, 0.626077], [7.883295, 1.4955, 0.626077], [5.635101, 0.0, 1.462743], [11.678101, 1.4955, 1.462743], [9.383739, 0.0, 2.487232], [3.340739, 1.4955, 2.487232], [1.303215, 0.0, 3.204375], [7.346215, 1.4955, 3.204375], [5.051853, 0.0, 4.228864], [-0.991147, 1.4955, 4.228864], [8.846659, 0.0, 5.06553], [2.803659, 1.4955, 5.06553], [7.53746, 0.0, 1.787165], [1.49446, 1.4955, 1.787165], [3.149494, 0.0, 3.904442], [9.192494, 1.4955, 3.904442], [10.711456, 0.0, 1.166779], [4.668456, 1.4955, 1.166779], [-0.024502, 0.0, 4.524828], [6.018498, 1.4955, 4.524828]]}, "structure_after_relaxing_A": {"symbols": ["O", "O", "O", "O", "O", "O", "O", "O", "O", "O", "O", "O", "Ga", "Ga", "Ga", "Ga", "Ga", "Ga", "Ga", "Ga"], "cell": [[12.086, 0.0, 0.0], [0.0, 2.991, 0.0], [-1.382081, 0.0, 5.695658]], "positions": [[1.874314, 0.0, 0.633023], [7.917314, 1.4955, 0.633023], [5.635265, 0.0, 1.439405], [11.678265, 1.4955, 1.439405], [9.398307, -0.0, 2.49823], [3.355307, 1.4955, 2.49823], [1.305612, 0.0, 3.197428], [7.348612, 1.4955, 3.197428], [5.068653, -0.0, 4.256253], [-0.974347, 1.4955, 4.256253], [8.829605, -0.0, 5.062635], [2.786605, 1.4955, 5.062635], [7.519943, -0.0, 1.80161], [1.476943, 1.4955, 1.80161], [3.183976, 0.0, 3.894048], [9.226976, 1.4955, 3.894048], [10.671708, 0.0, 1.14091], [4.628708, 1.4955, 1.14091], [0.03221, 0.0, 4.554748], [6.07521, 1.4955, 4.554748]]}}, {"material": "β-Al₀.₇₅In₀.₂₅GaO₃", "is_an_ordered_model_of_an_alloy": true, "strains_along_the_cell_vectors_in_the_plane_percent": [-1.48, -1.51], "principal_strains_in_the_plane_percent": [-1.51, -1.48], "strain_along_the_growth_percent": 1.13, "mean_bonds_A": {"In–O": 2.125, "Al–O": 1.937, "Ga–O in tetrahedra": 1.841}, "electronic_permittivity_r2scan": 3.49, "share_of_exact_exchange": 0.286, "orbitals_of_the_edges_r2scan": {"valence": {"O 2p": 0.978, "Ga 4p": 0.006}, "conduction": {"O 2s": 0.294, "O 2p": 0.075, "In 5s": 0.156, "Al 3s": 0.117, "Ga 4s": 0.338, "Ga 4p": 0.012}}, "gap_eV": {"r²SCAN": 3.405, "HSE06": 4.512, "dielectric-dependent hybrid": 5.609, "that hybrid with spin–orbit coupling": 5.61}, "structure_before_relaxing_A": {"symbols": ["O", "O", "O", "O", "O", "O", "O", "O", "O", "O", "O", "O", "In", "Al", "Al", "Al", "Ga", "Ga", "Ga", "Ga"], "cell": [[12.086, 0.0, 0.0], [0.0, 2.991, 0.0], [-1.355326, 0.0, 5.683341]], "positions": [[1.845104, 0.0, 0.625168], [7.888104, 1.4955, 0.625168], [5.646337, 0.0, 1.460619], [11.689337, 1.4955, 1.460619], [9.402845, 0.0, 2.48362], [3.359845, 1.4955, 2.48362], [1.32783, 0.0, 3.199721], [7.37083, 1.4955, 3.199721], [5.084337, 0.0, 4.222723], [-0.958663, 1.4955, 4.222723], [8.88557, 0.0, 5.058174], [2.84257, 1.4955, 5.058174], [7.551188, 0.0, 1.784569], [1.508188, 1.4955, 1.784569], [3.179487, 0.0, 3.898772], [9.222487, 1.4955, 3.898772], [10.720418, 0.0, 1.165085], [4.677418, 1.4955, 1.165085], [0.010256, 0.0, 4.518256], [6.053256, 1.4955, 4.518256]]}, "structure_after_relaxing_A": {"symbols": ["O", "O", "O", "O", "O", "O", "O", "O", "O", "O", "O", "O", "In", "Al", "Al", "Al", "Ga", "Ga", "Ga", "Ga"], "cell": [[12.086, 0.0, 0.0], [0.0, 2.991, 0.0], [-1.362178, 0.0, 5.695964]], "positions": [[1.88117, 0.0, 0.699157], [7.988434, 1.4955, 0.472648], [5.453985, 0.0, 1.346653], [11.7829, 1.4955, 1.492427], [9.54166, 0.0, 2.625221], [3.271012, 1.4955, 2.492651], [1.325444, 0.0, 3.17917], [7.447171, 1.4955, 3.373101], [4.96294, -0.0, 4.148763], [-0.924062, 1.4955, 4.298767], [9.032097, 0.0, 5.099073], [2.771359, 1.4955, 4.932235], [7.506257, -0.0, 1.821543], [1.482539, 1.4955, 1.839354], [3.125586, 0.0, 3.817072], [9.331551, 1.4955, 3.993803], [10.764569, 0.0, 1.204187], [4.443136, 1.4955, 1.040071], [0.080276, -0.0, 4.594505], [5.970195, 1.4955, 4.489236]]}}], "superlattice": {"thicknesses_A": {"β-Al₀.₇₅In₀.₂₅GaO₃": 14.2, "β-Ga₂O₃": 14.2}, "atoms_held": [1, 4, 7, 10, 13, 16, 19, 21, 23, 25, 26, 28, 31, 34, 37, 39, 41, 44, 46, 48, 51, 53, 54, 56, 58, 60, 63, 66, 69, 72, 75, 78, 80, 82, 85, 88, 91, 93, 95, 98], "structure_before_relaxing_A": {"symbols": ["O", "O", "O", "O", "O", "O", "O", "O", "O", "O", "O", "O", "O", "O", "O", "O", "O", "O", "O", "O", "O", "O", "O", "O", "O", "O", "O", "O", "O", "O", "In", "In", "In", "Al", "Al", "Al", "Al", "Al", "Al", "Al", "Ga", "Ga", "Ga", "Ga", "Ga", "Ga", "Ga", "Ga", "Ga", "Ga", "O", "O", "O", "O", "O", "O", "O", "O", "O", "O", "O", "O", "O", "O", "O", "O", "O", "O", "O", "O", "O", "O", "O", "O", "O", "O", "O", "O", "O", "O", "Ga", "Ga", "Ga", "Ga", "Ga", "Ga", "Ga", "Ga", "Ga", "Ga", "Ga", "Ga", "Ga", "Ga", "Ga", "Ga", "Ga", "Ga", "Ga", "Ga"], "cell": [[12.086, 0.0, 0.0], [0.0, 2.991, 0.0], [5.225353, 0.0, 28.479055]], "positions": [[1.88117, 0.0, 0.699157], [12.604992, 0.0, 6.395121], [11.242814, 0.0, 12.091085], [7.988434, 1.4955, 0.472648], [6.626256, 1.4955, 6.168612], [5.264078, 1.4955, 11.864576], [5.453985, 0.0, 1.346653], [4.091807, 0.0, 7.042617], [2.729629, 0.0, 12.738581], [11.7829, 1.4955, 1.492427], [10.420722, 1.4955, 7.188391], [9.058544, 1.4955, 12.884355], [9.54166, 0.0, 2.625221], [8.179482, 0.0, 8.321185], [6.817304, 0.0, 14.017149], [3.271012, 1.4955, 2.492651], [1.908834, 1.4955, 8.188615], [12.632656, 1.4955, 13.884579], [1.325444, 0.0, 3.17917], [12.049266, 0.0, 8.875134], [7.447171, 1.4955, 3.373101], [6.084993, 1.4955, 9.069065], [4.96294, 0.0, 4.148763], [3.600762, 0.0, 9.844727], [11.161938, 1.4955, 4.298767], [9.79976, 1.4955, 9.994731], [9.032097, 0.0, 5.099073], [7.669919, 0.0, 10.795037], [2.771359, 1.4955, 4.932235], [13.495181, 1.4955, 10.628199], [7.506257, 0.0, 1.821543], [6.144079, 0.0, 7.517507], [4.781901, 0.0, 13.213471], [1.482539, 1.4955, 1.839354], [12.206361, 1.4955, 7.535318], [10.844183, 1.4955, 13.231282], [3.125586, 0.0, 3.817072], [1.763408, 0.0, 9.513036], [9.331551, 1.4955, 3.993803], [7.969373, 1.4955, 9.689767], [10.764569, 0.0, 1.204187], [9.402391, 0.0, 6.900151], [8.040213, 0.0, 12.596115], [4.443136, 1.4955, 1.040071], [3.080958, 1.4955, 6.736035], [13.80478, 1.4955, 12.431999], [12.166276, 0.0, 4.594505], [10.804098, 0.0, 10.290469], [5.970195, 1.4955, 4.489236], [4.608017, 1.4955, 10.1852], [9.863829, 0.0, 17.720762], [8.481748, 0.0, 23.41642], [3.820829, 1.4955, 17.720762], [14.524748, 1.4955, 23.41642], [13.62478, 0.0, 18.527144], [12.242699, 0.0, 24.222802], [7.58178, 1.4955, 18.527144], [6.199699, 1.4955, 24.222802], [5.301822, 0.0, 19.585969], [16.005741, 0.0, 25.281627], [11.344822, 1.4955, 19.585969], [9.962741, 1.4955, 25.281627], [10.677208, 0.0, 14.589509], [9.295127, 0.0, 20.285167], [7.913046, 0.0, 25.980825], [4.634208, 1.4955, 14.589509], [15.338127, 1.4955, 20.285167], [13.956046, 1.4955, 25.980825], [14.440249, 0.0, 15.648334], [13.058168, 0.0, 21.343992], [11.676087, 0.0, 27.03965], [8.397249, 1.4955, 15.648334], [7.015168, 1.4955, 21.343992], [5.633087, 1.4955, 27.03965], [6.115201, 0.0, 16.454716], [4.73312, 0.0, 22.150374], [15.437039, 0.0, 27.846032], [12.158201, 1.4955, 16.454716], [10.77612, 1.4955, 22.150374], [9.394039, 1.4955, 27.846032], [15.509458, 0.0, 18.889349], [14.127377, 0.0, 24.585007], [9.466458, 1.4955, 18.889349], [8.084377, 1.4955, 24.585007], [12.555572, 0.0, 15.286129], [11.173491, 0.0, 20.981787], [9.79141, 0.0, 26.677445], [6.512572, 1.4955, 15.286129], [5.130491, 1.4955, 20.981787], [15.83441, 1.4955, 26.677445], [6.575223, 0.0, 18.228649], [5.193142, 0.0, 23.924307], [12.618223, 1.4955, 18.228649], [11.236142, 1.4955, 23.924307], [9.403806, 0.0, 15.946829], [8.021725, 0.0, 21.642487], [6.639644, 0.0, 27.338145], [3.360806, 1.4955, 15.946829], [14.064725, 1.4955, 21.642487], [12.682644, 1.4955, 27.338145]]}, "structure_after_relaxing_A": {"symbols": ["O", "O", "O", "O", "O", "O", "O", "O", "O", "O", "O", "O", "O", "O", "O", "O", "O", "O", "O", "O", "O", "O", "O", "O", "O", "O", "O", "O", "O", "O", "In", "In", "In", "Al", "Al", "Al", "Al", "Al", "Al", "Al", "Ga", "Ga", "Ga", "Ga", "Ga", "Ga", "Ga", "Ga", "Ga", "Ga", "O", "O", "O", "O", "O", "O", "O", "O", "O", "O", "O", "O", "O", "O", "O", "O", "O", "O", "O", "O", "O", "O", "O", "O", "O", "O", "O", "O", "O", "O", "Ga", "Ga", "Ga", "Ga", "Ga", "Ga", "Ga", "Ga", "Ga", "Ga", "Ga", "Ga", "Ga", "Ga", "Ga", "Ga", "Ga", "Ga", "Ga", "Ga"], "cell": [[12.086, 0.0, 0.0], [0.0, 2.991, 0.0], [5.225353, 0.0, 28.479055]], "positions": [[1.856901, 0.0, 0.713436], [12.604992, 0.0, 6.395121], [11.246154, 0.0, 12.084322], [8.057745, 1.4955, 0.471859], [6.626256, 1.4955, 6.168612], [5.248669, 1.4955, 11.853949], [5.473141, 0.0, 1.385337], [4.091807, 0.0, 7.042617], [2.69634, 0.0, 12.726944], [11.76969, 1.4955, 1.474026], [10.420722, 1.4955, 7.188391], [9.058472, 1.4955, 12.873776], [9.548091, 0.0, 2.637314], [8.179482, 0.0, 8.321185], [6.790724, 0.0, 13.93926], [3.262854, 1.4955, 2.505475], [1.908834, 1.4955, 8.188615], [12.627231, 1.4955, 13.873362], [1.318788, 0.0, 3.180701], [12.049266, 0.0, 8.875134], [7.447165, 1.4955, 3.368074], [6.084993, 1.4955, 9.069065], [4.957874, 0.0, 4.15843], [3.600762, 0.0, 9.844727], [11.162805, 1.4955, 4.300196], [9.79976, 1.4955, 9.994731], [9.032097, 0.0, 5.099073], [7.665979, 0.0, 10.780745], [2.771359, 1.4955, 4.932235], [13.486687, 1.4955, 10.618026], [7.529347, 0.0, 1.807563], [6.144079, 0.0, 7.517507], [4.734167, 0.0, 13.1877], [1.470909, 1.4955, 1.841247], [12.206361, 1.4955, 7.535318], [10.844843, 1.4955, 13.223427], [3.120842, 0.0, 3.823759], [1.763408, 0.0, 9.513036], [9.330576, 1.4955, 3.995765], [7.969373, 1.4955, 9.689767], [10.748863, 0.0, 1.202836], [9.402391, 0.0, 6.900151], [8.047818, 0.0, 12.567202], [4.466297, 1.4955, 1.092829], [3.080958, 1.4955, 6.736035], [13.785707, 1.4955, 12.419425], [12.166276, 0.0, 4.594505], [10.806107, 0.0, 10.283824], [5.970195, 1.4955, 4.489236], [4.60589, 1.4955, 10.17441], [9.889336, 0.0, 17.732789], [8.481748, 0.0, 23.41642], [3.807313, 1.4955, 17.731117], [14.524748, 1.4955, 23.41642], [13.62478, 0.0, 18.527144], [12.247975, 0.0, 24.235235], [7.58178, 1.4955, 18.527144], [6.195156, 1.4955, 24.203083], [5.301822, 0.0, 19.585969], [16.021901, 0.0, 25.297656], [11.344822, 1.4955, 19.585969], [9.953867, 1.4955, 25.266158], [10.657668, 0.0, 14.55093], [9.295127, 0.0, 20.285167], [7.891855, 0.0, 25.961828], [4.646015, 1.4955, 14.724174], [15.338127, 1.4955, 20.285167], [13.982376, 1.4955, 25.971695], [14.40947, 0.0, 15.613449], [13.058168, 0.0, 21.343992], [11.629216, 0.0, 27.027578], [8.438212, 1.4955, 15.694677], [7.015168, 1.4955, 21.343992], [5.684207, 1.4955, 27.053952], [6.152733, 0.0, 16.479251], [4.73312, 0.0, 22.150374], [15.538308, 0.0, 27.889297], [12.147839, 1.4955, 16.447901], [10.77612, 1.4955, 22.150374], [9.297349, 1.4955, 27.793611], [15.509458, 0.0, 18.889349], [14.150869, 0.0, 24.586934], [9.466458, 1.4955, 18.889349], [8.065336, 1.4955, 24.579999], [12.522193, 0.0, 15.265269], [11.173491, 0.0, 20.981787], [9.7545, 0.0, 26.639875], [6.567362, 1.4955, 15.333239], [5.130491, 1.4955, 20.981787], [15.87653, 1.4955, 26.716989], [6.58428, 0.0, 18.24738], [5.193142, 0.0, 23.924307], [12.609889, 1.4955, 18.227713], [11.236142, 1.4955, 23.924307], [9.439662, 0.0, 15.956535], [8.021725, 0.0, 21.642487], [6.676381, 0.0, 27.391967], [3.304467, 1.4955, 15.985887], [14.064725, 1.4955, 21.642487], [12.655817, 1.4955, 27.250782]]}}, "run_times": ["r²SCAN relaxation of a strained layer in the DFT code, 2 runs (20 atoms): 28 to 34 s each on 16 vCPUs (AMD EPYC, Intel Xeon).", "r²SCAN bands and permittivity of a strained layer in the DFT code, 2 runs (20 atoms): 67 to 138 s each on 16 vCPUs (AMD EPYC, Intel Xeon).", "r²SCAN, HSE06, dielectric-dependent hybrid and spin–orbit levels of a strained layer in the DFT code, 2 runs (20 atoms): 63 to 68 s each on 16 vCPUs (AMD EPYC).", "r²SCAN relaxation of the superlattice (100 atoms): 78 s on 16 vCPUs (AMD EPYC)."]}